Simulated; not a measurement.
{"formula": "BaMg2Bi2", "space_group": "Fddd", "property": "refractive index and optical absorption", "method": {"name": "r²SCAN+rVV10 by independent particles, moved to HSE06's gap, without excitons, local fields, phonons or spin–orbit coupling", "program": "dft", "known_error": "In our test on PbTe, whose gap spin–orbit coupling nearly closes, this method falsely made it a solar cell of 28% efficiency."}, "notes": ["If p, d or f levels of Bi form a band edge, spin–orbit coupling mixes them, which can brighten a weak or forbidden transition, though not one that parity forbids, and can shrink the spread between polarisations.", "The onsets share the error of HSE06's gap. In our tests on 56 compounds of Tl, Pb or Bi, HSE06 without spin–orbit coupling missed the measured gap by 0.5 eV on average, and was usually too wide.", "The remaining notes are on the crystal's structure and ground state.", "The ground state's two gaps alone don't show whether spin–orbit coupling has inverted the bands.", "Without spin–orbit coupling, the gap in r²SCAN+rVV10 of a compound of Pb, Bi or Po can be far wider than the real one, as it is in PbTe and Bi₂Te₃.", "With spin–orbit coupling a gap in r²SCAN+rVV10 is usually too narrow, unless the bands are inverted, so it needn't be nearer the real one than the gap without."], "caution": "Some of these results are doubtful; see the notes after them.", "structure": {"origin_choice": 2, "cell": {"a": 9.778, "b": 11.835, "c": 11.981}, "sites": [["Ba", "8a", 0.125, 0.125, 0.125], ["Mg", "16f", 0.125, 0.4934, 0.125], ["Bi", "16g", 0.125, 0.125, 0.4161]], "relaxed_in": "r²SCAN+rVV10", "starting_structure": "a calculated one from the Alexandria database"}, "values": {"refractive_index_at_long_wavelengths": 3.31, "electronic_permittivity": 11.0, "refractive_index_at_589_nm": 4.25, "refractive_index_at_589_nm_by_polarisation": {"along a": 4.26, "along b": 3.94, "along c": 4.56}, "birefringence_at_long_wavelengths": 0.256, "birefringence_at_589_nm": 0.623, "abbe_number": null, "onset_of_direct_absorption_at_1_per_μm_eV": 1.25, "onset_above_band_gap_eV": 0.49, "onset_of_direct_absorption_at_10_per_μm_eV": 1.88, "direct_absorption_at_589_nm_per_μm": 21, "efficiency_of_an_ideal_solar_cell_0.5_μm_thick_by_direct_absorption_percent": 17.3}, "ground_state": {"method": "r²SCAN+rVV10", "program": "dft", "energy_above_hull_meV_per_atom": 87, "magnetic_order": "none"}, "notes_on_the_results": {"notes": ["Spin–orbit coupling takes much of HSE06's gap, so this spectrum, which lacks it, may be far from the real one.", "Every transition is moved up by 0.16 eV, which makes the least direct gap 0.76 eV, as in HSE06. That is also its band gap.", "The transition across r²SCAN+rVV10's least direct gap, at Γ, is forbidden or nearly so: its Kane energy 2|p|²/m is under 0.01 eV. The first transition at that point whose mean Kane energy is 1 eV or more lies 0.32 eV higher.", "Direct absorption that is under 1 per μm, but can still matter in a thick piece, begins at the least direct gap of 0.76 eV.", "Some polarisation reaches 1 per μm at 1.14 eV, and at 1.47 eV all of them do, a spread of 0.33 eV. By axis, it is first reached at 1.23 eV along a, 1.14 eV along b and 1.47 eV along c.", "Up to 8 eV, the mean ε₂, smoothed by 0.1 eV, has a peak of 17 at 3.0 eV.", "Light of 589 nm lies above the direct gap, so the index there is the real part of a complex one, which we haven't tested and which can change fast with the wavelength. The mean index doesn't rise from 656 nm to 486, where it is 4.20 and 4.17, so it has no Abbe number.", "Sunlight (AM1.5G) offers 56.8 mA/cm² above the band gap of 0.76 eV, of which a film 500 nm thick on a mirror, with no reflection at its front, absorbs 39.8. With only the radiative loss of a perfect absorber with that gap, a film's efficiency would be 17.3%.", "Spin–orbit coupling, which is left out, narrows the least direct gap by 0.56 eV, and may move the onsets by as much. A solar cell's efficiency could be far from this one.", "Spin–orbit coupling may invert these bands, which would make this spectrum's edge false.", "The remaining notes are on the crystal's structure and ground state.", "The crystal lies 87 meV per atom above another structure of this formula, a measured one (COD 7221204) in space group P-3m1."]}, "run_times": {"this_property": ["HSE06 single point with band energies (10 atoms, 4×4×4 k-mesh, bands at 1 k-point): 12 s on 16 vCPUs (AMD EPYC).", "r²SCAN+rVV10 single point with independent-particle optics (10 atoms, 105 k-points, 130 bands, k·p interpolation between the k-points): 95 s on 4 vCPUs (Intel Xeon).", "r²SCAN+rVV10 single point with independent-particle optics (10 atoms, 105 k-points, 1 k-point for the optics, 28 empty bands): 43 s on 4 vCPUs (Intel Xeon).", "Together these used 12 vCPU-minutes."]}}